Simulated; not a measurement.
{"molecule": "RuF3", "what": "The cross section and rate for the ionisation of ruthenium trifluoride by electrons, with its polarisability, in the gas", "formula": "F3Ru", "about": "Each species is calculated as one molecule in vacuum, in its lowest form found. Molecules are chosen to fill series, and some have never been made.", "series": ["The ions of MF3, in the gas", "The ions of RuF2X, in the gas", "The ions of RuX3, in the gas", "The ions of RuH₃₋ₙFₙ, in the gas", "The ions of RuMe₃₋ₙFₙ, in the gas", "The ions of RuFₙ, in the gas", "The ions of RuF₃₋ₙClₙ, in the gas", "The ions of RuF₃₋ₙ(NH2)ₙ, in the gas", "The ions of RuF₃₋ₙ(OH)ₙ, in the gas"], "method": {"structure": "The lowest form found of the neutral, a quartet, from starts that the learned potential OrbMol-v2 proposed. It was relaxed in ωB97X-D3(BJ), in PySCF.", "cross_section": "The binary-encounter-Bethe (BEB) model of Kim and Rudd (Phys. Rev. A 50, 3954), a formula with no fitted constant, on the binding and kinetic energies of Hartree–Fock orbitals from PySCF 2.15.1. Those are in def2-TZVP. The level with the largest share (99%) of the orbital that ωB97X-D3(BJ)'s ion lacks is moved to ωB97M-V's vertical ionisation energy, as is any that lies above that, and the others keep Hartree–Fock's energies, which are often too deep. The rates depend strongly on those levels, so they're rougher than the peak. It's the total over all the ions that a collision gives, but leaves out excitation followed by autoionisation. Orbitals of like energies are listed together. Atoms beyond Ne have that basis uncontracted, and SBKJC core potentials, after Huo and Kim (Chem. Phys. Lett. 319, 576). Ionisation from those cores is left out.", "on_G₀W₀'s_levels": "The same sum, on ωB97X-D3(BJ)'s orbitals in that basis, with their binding energies from PySCF's G₀W₀ (density-fitted, by analytic continuation), and with no level moved. Each estimates a band of the photoelectron spectrum, without spin–orbit coupling, though beyond about 20 eV a real band often breaks up into satellites. Levels that DFT puts deeper than 40 eV only keep DFT's energies, and are marked so. A level's make-up is Löwdin's, in the free atoms' orbitals. Each spin has levels of its own, which only roughly stand for the ion's multiplets.", "dipole_and_polarisability": "ωB97M-V without its VV10 term, in PySCF, with all electrons in x2c-TZVPPall and diffuse functions. The polarisability is the electronic part alone, from the dipole in small static fields."}, "checks_against_measurements": ["On 1 measured peak cross section of a transition metal's compound, BEB on Hartree–Fock's levels is off by 0.30 Å² (2.0%), but that is too few to judge. BEB on G₀W₀'s levels is off by 9.7%.", "The rates, and the cross sections away from the peak, aren't checked.", "On 23 measured first photoelectron bands of transition metals' compounds (mostly closed shells), G₀W₀ is off by a mean of 0.25 eV (2.6%) and at most 0.7 eV, which passes the limit of 5% that was set beforehand. Their deeper levels aren't checked.", "On 16 measured polarisabilities (of hydrides, halides, three metallocenes and OsO4), ωB97M-V is off by a mean of 0.31 Å³ (3.6%), which passes the limit of 6% that was set beforehand, as do its trends. It had no case like this one, so this counts as unchecked."], "vertical_ionisation_energy_eV": {"ωB97M-V": 11.12, "PBE0-D3(BJ)": 10.87, "r²SCAN-D4": 10.43, "B2GP-PLYP-D3(BJ)": 10.84, "CCSD(T)": 10.9}, "Hartree–Fock_orbitals_[binding_eV,kinetic_eV,electrons]": [[13.6, 82.7, 1, "moved to the ionisation energy"], [14.8, 75.2, 1], [14.9, 90.9, 2], [15.5, 92.7, 1], [16.0, 84.3, 1], [16.8, 82.3, 3], [17.3, 83.7, 3], [17.5, 76.1, 2], [17.9, 74.1, 1], [17.9, 82.4, 2], [18.5, 75.0, 2], [19.5, 79.2, 1], [20.4, 75.0, 2], [21.1, 71.8, 1], [41.3, 106.7, 3], [42.4, 105.7, 3], [61.7, 60.7, 3], [68.2, 60.6, 3], [89.9, 37.7, 1], [95.2, 37.5, 1], [714.8, 1013.4, 6]], "BEB_cross_section_Å²": {"12 eV": 0.0232, "15 eV": 0.112, "20 eV": 0.868, "30 eV": 2.99, "50 eV": 5.27, "70 eV": 6.26, "100 eV": 6.79, "200 eV": 6.33, "500 eV": 4.24, "1000 eV": 2.72}, "its_peak": {"eV": 117, "Å²": 6.84}, "BEB_rate_coefficient_for_Maxwellian_electrons_m³_per_s": {"kT = 2 eV": {"value": 2.5e-17, "with_the_methods'_highest_and_lowest_ionisation_energies": [2.5e-17, 3.3e-17]}, "kT = 3 eV": {"value": 3.4e-16, "with_the_methods'_highest_and_lowest_ionisation_energies": [3.4e-16, 3.9e-16]}, "kT = 5 eV": {"value": 3.6e-15, "with_the_methods'_highest_and_lowest_ionisation_energies": [3.6e-15, 3.8e-15]}, "kT = 10 eV": {"value": 2.8e-14, "with_the_methods'_highest_and_lowest_ionisation_energies": [2.8e-14, 2.9e-14]}}, "on_G₀W₀'s_levels": {"G₀W₀_levels_[binding_eV,kinetic_eV,electrons,make-up]": [[10.9, 81.8, 1, "71% Ru 4d, 28% F 2p"], [11.7, 95.2, 1, "50% Ru 4d, 49% F 2p"], [12.1, 84.9, 1, "59% Ru 4d, 39% F 2p"], [12.3, 91.9, 1, "54% Ru 4d, 45% F 2p"], [12.5, 71.4, 1, "62% Ru 4d, 29% F 2p"], [13.8, 86.7, 1, "99% F 2p"], [14.6, 83.8, 3, "98% F 2p"], [15.0, 75.4, 1, "72% F 2p, 27% Ru 4d"], [15.3, 85.7, 3, "93% F 2p"], [15.4, 79.2, 4, "85% F 2p"], [16.0, 76.2, 2, "70% F 2p, 28% Ru 4d"], [16.8, 72.0, 1, "55% F 2p, 45% Ru 4d"], [17.2, 80.4, 1, "73% F 2p, 21% Ru 4d"], [17.3, 70.8, 1, "52% F 2p, 47% Ru 4d"], [17.8, 80.4, 1, "68% F 2p, 26% Ru 4d"], [35.5, 108.4, 3, "95% F 2s"], [36.3, 107.2, 3, "92% F 2s"], [55.4, 60.6, 3, "99% Ru 4p", "DFT's"], [58.0, 60.6, 3, "99% Ru 4p", "DFT's"], [79.1, 37.6, 1, "99% Ru 4s", "DFT's"], [81.4, 37.6, 1, "99% Ru 4s", "DFT's"], [673.6, 1012.9, 6, "100% F 1s", "DFT's"]], "BEB_cross_section_Å²": {"12 eV": 0.0382, "15 eV": 0.409, "20 eV": 1.97, "30 eV": 4.59, "50 eV": 7.18, "70 eV": 8.23, "100 eV": 8.68, "200 eV": 7.85, "500 eV": 5.14, "1000 eV": 3.26}, "its_peak": {"eV": 106, "Å²": 8.69}, "BEB_rate_coefficient_for_Maxwellian_electrons_m³_per_s": {"kT = 2 eV": 6.8e-17, "kT = 3 eV": 7.9e-16, "kT = 5 eV": 6.8e-15, "kT = 10 eV": 4.4e-14}, "agreement": "Its first level, at 10.89 eV, is 2% below ωB97M-V's vertical ionisation energy without its spin–orbit shift. Its peak is 27% above that on Hartree–Fock's levels, and its rate at kT = 3 eV is 134% above theirs."}, "in_ωB97M-V": {"dipole_moment_D": 2.58, "mean_polarisability_Å³": 5.25}, "atoms_in_ωB97X-D3(BJ)_Å": "Ru 0.000 0.000 0.000; F 0.377 1.107 -1.442; F 1.614 0.123 0.881; F -1.727 -0.464 -0.447", "run_times": ["ωB97X-D3(BJ) relaxations of a neutral species, with its vibrations, and its single points in four functionals and with spin–orbit coupling, and its ions at that structure, its Hartree–Fock orbitals and its dipole in small fields, in PySCF (4 atoms): 591 s on 4 vCPUs (AMD EPYC).", "ωB97X-D3(BJ) single points of a neutral and its cation, with the neutral's Hartree–Fock orbitals and G0W0 levels, in PySCF (4 atoms): 47 s on 4 vCPUs (Intel Xeon)."]}